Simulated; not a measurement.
{"formula": "Mg3Pd2In2", "space_group": "R-3m", "property": "Bader charges", "method": {"name": "r²SCAN, with Bader's analysis of the density", "program": "our DFT code", "known_error": "In our tests on over 100 crystals, our DFT code's and VASP's mean charges of an element differed by 0.01 e in the median, and by about 0.3 e at most, in perchlorates, where our DFT code's match a calculation with all the electrons."}, "notes": ["Sites are numbered by element in the order of the structure's list, and are given only where an element's atoms differ by 0.05 e or more.", "A Bader charge is not an oxidation state: in a salt it's usually smaller, and in an alloy it also counts how the atoms share the space.", "Our own script averages the atoms' charges, and gives any maximum of the density on a bond between two like atoms of a non-metal or metalloid to those atoms.", "Electrons between the atoms, as in an electride, count as an atom's unless the density has a maximum there."], "structure": {"cell": {"a": 4.657, "c": 21.451}, "sites": [["Mg", "3a", 0, 0, 0], ["Mg", "6c", 0, 0, 0.1361], ["Pd", "6c", 0, 0, 0.2622], ["In", "6c", 0, 0, 0.4009]], "relaxed_in": "r²SCAN", "starting_structure": "a calculated one from the Alexandria database"}, "values": {"mean_charges_e": {"Mg": 1.53, "Pd": -1.97, "In": -0.32}, "charges_of_unlike_sites_e": {"Mg1": 1.58, "Mg2": 1.51}, "mean_basin_volumes_Å3": {"Mg": 6.9, "Pd": 31.1, "In": 25.8}}, "ground_state": {"method": "r²SCAN", "program": "our DFT code", "energy_above_hull_meV_per_atom": 0, "magnetic_order": "none"}, "notes_on_the_results": {"notes": ["The remaining notes are on the crystal's structure and ground state.", "The crystal's relaxation began in space group C2/m with 7 atoms in the primitive cell, and ended within 0.03 Å of the higher symmetry of space group R-3m."]}, "run_times": {"this_property": ["Our DFT code, r²SCAN single point with Bader charges (7 atoms, 726 k-points): 10 s on 16 vCPUs (AMD EPYC)."]}}